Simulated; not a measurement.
{"formula": "Ru2MnGa", "space_group": "Fm-3m", "property": "relaxed structure and ground state", "method": {"name": "revPBE+D3", "program": "dft", "in_general": "The crystal is relaxed with density functional theory in a plane-wave PAW code, using revPBE+D3, with spin. That is revPBE, a GGA functional, with the D3(BJ) correction for dispersion forces. DFT starts from a learned potential's guess (PET-MAD or PET-OMat) where that lies near the starting structure, and from the starting structure too where the guess goes far. A few collinear magnetic orders are tried wherever a moment survives, and the relaxation keeps the starting symmetry unless such an order lowers it. All this is at 0 K, for perfectly ordered crystals, without zero-point energy, spin–orbit coupling or a Hubbard U."}, "structure": {"cell": {"a": 5.913}, "sites": [["Ru", "8c", 0.25, 0.25, 0.25], ["Mn", "4a", 0, 0, 0], ["Ga", "4b", 0.5, 0.5, 0.5]], "relaxed_in": "revPBE+D3", "starting_structure": "a calculated one from the Materials Cloud three-dimensional crystals database, as copied in the data set Massive Atomic Diversity", "before_relaxation": {"space_group": "Fm-3m", "cell": {"a": 5.913}, "sites": [["Ru", "8c", 0.25, 0.25, 0.25], ["Mn", "4a", 0, 0, 0], ["Ga", "4b", 0.5, 0.5, 0.5]]}}, "values": {"volume_Å3_per_atom": 12.92, "density_g_per_cm3": 10.5, "formation_energy_eV_per_atom": -0.297, "band_gap_eV": 0.0, "magnetic_order": "antiferromagnetic", "net_spin_moment_μB_per_formula_unit": 0.0, "largest_atomic_spin_moment_μB": 2.49}, "notes_on_the_results": {"notes": ["Relaxed Ru₂MnGa: space group Fm-3m, 4 atoms in the primitive cell, 12.92 Å³ per atom, 10.50 g/cm³", "Neighbours: Ru has 4 Ga at 2.56 Å, 4 Mn at 2.56 Å and 6 Ru at 2.96 Å. Mn has 8 Ru at 2.56 Å and 6 Ga at 2.96 Å. Ga has 8 Ru at 2.56 Å and 6 Mn at 2.96 Å.", "Formation energy: −0.297 eV per atom, from hcp Ru (space group P6_3/mmc), antiferromagnetic γ-Mn (space group I4/mmm, not its usual form) and α-Ga (space group Cmce).", "Magnetism: antiferromagnetic, with no net moment. Spins are opposed in half of the Mn–Mn pairs at 4.18 Å and in all at 5.91 Å. The spins form alternating (111) layers, 3.4 Å apart. The moments within atomic spheres, whose radii are about 0.4 of each atom's shortest bond and so grow with it, are Mn ±2.49 μB.", "This is the lowest state found from eight collinear starts. On the structure relaxed from parallel spins, rougher runs with fewer k-points give the states these energies in meV per Mn, by the share of Mn–Mn pairs that are opposed: this order (half at 4.18 Å and all at 5.91 Å), −41; 2/3 at 4.18 Å and 1/3 at 5.91 Å, −27; 2/3 at 4.18 Å and none at 5.91 Å, −21; parallel, 0. With each relaxed and with the full k-points, this state lies 39 meV per Mn below parallel spins. The list leaves out the state without moments, which lies at +930.", "Band gap (revPBE+D3): none, so it is a metal. The density of states at the Fermi level, averaged over about 0.1 eV, is 0.35 per eV per atom."]}, "run_times": {"this_calculation": ["revPBE+D3 single point, 11 runs: from 4 s (4 atoms, 9×9×9 k-mesh, light settings) to 29 s (8 atoms, 864 k-points, spin-polarised) on 4 vCPUs, summing to 1.9 min.", "revPBE+D3 relaxation, 2 runs (4 atoms, spin-polarised): 6 s (9×9×9 k-mesh, 5 steps) and 11 s (16×16×16 k-mesh, 2 steps) on 4 vCPUs (AMD EPYC).", "revPBE+D3 relaxation (8 atoms, 864 k-points, spin-polarised, 4 steps): 7 s on 16 vCPUs (AMD EPYC).", "revPBE+D3 single point (4 atoms, 8×8×8 k-mesh, spin-polarised, light settings): 4 s on 4 vCPUs (AMD EPYC).", "revPBE+D3 single point with band energies (8 atoms, 864 k-points, bands at 213 k-points, spin-polarised): 11 s on 16 vCPUs (Intel Xeon).", "s-dftd3, D3 dispersion energies at several volumes (4 atoms): 1 s on 4 vCPUs (AMD EPYC).", "Together these used 14 vCPU-minutes."]}}